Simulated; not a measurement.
{"formula": "Ba3SrTi4O12", "space_group": "I4mm", "property": "effective masses", "method": {"name": "r²SCAN without spin–orbit coupling or phonons, as the bare bands' conductivity masses, averaged over each edge's carriers at 300 K", "program": "The DFT code and BoltzTraP2 26.3.1", "known_error": "In our tests against HSE06 with spin–orbit coupling, r²SCAN's mean masses were 8% off for the electrons of 12 semiconductors and 13% off for the holes of nine, which were mostly too light."}, "notes": ["A carrier's mass is the harmonic mean over directions.", "The distance to the next band is the least at one k-point, among the states within 0.1 eV of the edge.", "Values are capped at 50 mₑ. A heavier mass is only rough, and the interpolation's noise can make it far too light.", "The calculated cell is nearly 4 copies of a smaller one. That folds the bands, so the next band can be the same one, brought from another wavevector.", "The remaining notes are on the crystal's structure and ground state.", "The gap in r²SCAN is typically 20 to 30% too narrow, by our tests."], "structure": {"cell": {"a": 7.912, "c": 8.123}, "sites": [["Ba", "2a", 0, 0, 0], ["Ba", "4b", 0, 0.5, 0.0006], ["Sr", "2a", 0, 0, 0.5089], ["Ti", "8c", 0.2492, 0.2492, 0.2591], ["O", "8c", 0.2466, 0.2466, 0.4848], ["O", "8d", 0.2476, 0, 0.7399], ["O", "8d", 0.2492, 0, 0.2408]], "relaxed_in": "r²SCAN", "starting_structure": "an ordered model of a disordered alloy, made by putting other elements into a structure from the Materials Project or the Crystallography Open Database and relaxing it with the learned potential PET-OMat"}, "values": {"electron_mass_mₑ": 0.71, "electron_masses_by_direction_mₑ": {"in the ab plane": 0.48, "along c": 12}, "electron_density_of_states_mass_mₑ": 1.3, "effective_density_of_conduction_states_at_300_K_per_cm3": 3.7e+19, "distance_to_the_next_conduction_band_eV": 0.32, "hole_mass_mₑ": 1.5, "hole_masses_by_direction_mₑ": {"in the ab plane": 1.0, "along c": "over 50"}, "hole_density_of_states_mass_mₑ": 3.0, "effective_density_of_valence_states_at_300_K_per_cm3": 1.3e+20, "distance_to_the_next_valence_band_eV": 0.18}, "ground_state": {"method": "r²SCAN", "program": "dft", "energy_above_hull_meV_per_atom": 6, "magnetic_order": "none"}, "notes_on_the_results": {"notes": ["Holes: 1.04 mₑ in the ab plane and 72 along c, with a harmonic mean of 1.55. Their density-of-states mass, with all bands and valleys, is 3.04 mₑ. At the edge's own wavevector, the next band lies 0.26 eV lower. Among the states within 0.1 eV of the edge, that vertical distance falls to about 0.18 eV."]}, "run_times": {"this_property": ["r²SCAN single point with band energies, 2 runs (20 atoms, 32 k-points): 16 s (bands at 30 k-points) and 19 s (bands at 34 k-points) on 4 vCPUs (AMD EPYC).", "r²SCAN single point with band energies, 4 runs (20 atoms, 32 k-points): from 15 s (bands at 152 k-points) to 50 s (bands at 320 k-points) on 16 vCPUs (AMD EPYC), summing to 2.0 min.", "BoltzTraP2, band interpolation and Boltzmann transport (20 atoms, 8 bands, 410 irreducible k-points): 15 s on 4 vCPUs (AMD EPYC).", "Together these used 35 vCPU-minutes."]}}